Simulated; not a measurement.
{"formula": "MgZr4Co5", "space_group": "P4/mmm", "property": "plasma frequency and Fermi velocity", "method": {"name": "r²SCAN", "program": "The DFT code and BoltzTraP2 26.3.1", "known_error": "In our tests on 28 metals, its plasma frequencies missed the measured ones by 13% in the median and were mostly too high, most of all in the magnets Fe and FeSn, at 1.7 and 2.6 times the measured."}, "notes": ["BoltzTraP2 interpolated the bands from 330 irreducible k-points. The sums over the Fermi surface are at 300 K, without spin–orbit coupling. The plasma frequency is Drude's, unscreened. All electrons are taken to have one mean free path λ, which isn't calculated. Correlations that make electrons heavier are left out.", "These are the figures of the magnetic order that is given, and can change much with that order.", "The remaining notes are on the crystal's structure and ground state.", "r²SCAN puts the magnetic metals Cr, Fe and Co too low in energy beside many of their compounds, so one that has been made can seem unstable, most of all where that element is among its competing phases.", "r²SCAN can give a metal moments that are too large, or that the real one lacks, and can choose the wrong order."], "caution": "The crystal's structure or ground state is in some doubt; see the notes after the results.", "structure": {"cell": {"a": 3.199, "c": 15.77}, "sites": [["Mg", "1a", 0, 0, 0], ["Zr", "2g", 0, 0, 0.1928], ["Zr", "2g", 0, 0, 0.3979], ["Co", "1d", 0.5, 0.5, 0.5], ["Co", "2h", 0.5, 0.5, 0.1018], ["Co", "2h", 0.5, 0.5, 0.2962]], "relaxed_in": "r²SCAN", "starting_structure": "a calculated one from the Alexandria database"}, "values": {"plasma_frequency_eV": 3.21, "rms_fermi_velocity_1e5_m_per_s": 3.44, "resistivity_times_mean_free_path_1e-16_ohm_m2": 19.1, "lowest_plasma_frequency_eV": 2.01, "highest_plasma_frequency_eV": 3.66, "resistivity_times_mean_free_path_along_best_axis_1e-16_ohm_m2": 14.7, "resistivity_times_mean_free_path_along_worst_axis_1e-16_ohm_m2": 46.9, "spin_polarisation_of_current_percent": 34}, "ground_state": {"method": "r²SCAN", "program": "dft", "energy_above_hull_meV_per_atom": 36, "magnetic_order": "ferrimagnetic", "kind_of_order_is_decided_in_this_method": false}, "notes_on_the_results": {"notes": ["The plasma frequency is 3.66 eV in the ab plane and 2.01 along c, with a root mean square of 3.21.", "The resistivity times λ is 14.7 × 10⁻¹⁶ Ω m² in the ab plane and 46.9 along c, with a harmonic mean of 19.1.", "The mean plasma frequency is 2.62 eV for the majority spin and 1.85 eV for the minority spin, which add in squares. In these sums the two spins have 0.41 and 0.12 states per eV and atom, with root-mean-square velocities of 3.20 and 4.11 × 10⁵ m/s. With one relaxation time, the current's spin polarisation is 34%, in favour of the majority spin.", "The remaining notes are on the crystal's structure and ground state.", "The magnetic order is undecided, since the lowest states are too close to rank with confidence.", "In its magnetic order, a distortion shifts atoms by up to 0.01 Å, which is averaged out in the structure that is given."]}, "run_times": {"this_property": ["r²SCAN single point with band energies, 5 runs (10 atoms, 512 k-points, spin-polarised): from 29 s (bands at 63 k-points) to 68 s (bands at 320 k-points) on 16 vCPUs, summing to 3.6 min.", "BoltzTraP2, band interpolation and Boltzmann transport, 3 runs (10 atoms): from 4 s (15 bands, 144 irreducible k-points) to 7 s (15 bands, 330 irreducible k-points) on 4 vCPUs (AMD EPYC), summing to 16 s.", "Together these used 59 vCPU-minutes."]}}